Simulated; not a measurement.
{"formula": "RbCaTiCl6", "space_group": "C2/c", "property": "magnetic ground state among collinear orders", "method": {"name": "r²SCAN+U+rVV10 (U = 1.4 eV on Ti)", "program": "dft", "known_error": "On oxides and halides with a U in our tests, it told rightly whether a magnet has a net moment or is an antiferromagnet in 158 of 184, missed measured ordered moments by 0.3 μB on average, and gave an order to 10 of 11 that really have none. Its competing phases and elements may have used any of our builds. Put on one zero, their energies agreed within 0.13 meV per atom in nine of ten, but about one magnetic run in fifty ended in another state."}, "notes": ["The moments are spins alone, and a site's is that within a sphere whose radius is about 0.4 of its atom's shortest bond.", "In our tests on five chlorides and bromides, the gap in r²SCAN with a U was up to 1.5 eV too narrow.", "A U can give moments to a compound with one d electron that really has none, as it does the metal SrVO₃, and VO₂, whose ions really pair.", "With a U, an order of the d orbitals can distort a crystal far more than it really does."], "caution": "Some of these results are doubtful; see the notes after them.", "structure": {"cell": {"a": 6.797, "b": 11.648, "c": 13.905, "beta": 90.41}, "sites": [["Rb", "4a", 0, 0, 0], ["Ca", "4e", 0, 0.3322, 0.25], ["Ti", "4e", 0, 0.6679, 0.25], ["Cl", "8f", 0.1314, 0.4848, 0.8532], ["Cl", "8f", 0.1636, 0.1938, 0.854], ["Cl", "8f", 0.2074, 0.176, 0.3532]], "relaxed_in": "r²SCAN+U+rVV10 (U = 1.4 eV on Ti)", "starting_structure": "a calculated one from the Alexandria database"}, "values": {"magnetic_order": "ferromagnetic", "kind_of_order_is_decided_in_this_method": false, "net_moment_μB_per_formula_unit": 1.0, "magnetisation_T": 0.042, "site_moments_μB": {"Ti": 0.84}, "list_of_orders": [{"order": "parallel spins", "energy_meV_per_magnetic_atom": 0}, {"order": "spins opposed in half of the Ti–Ti pairs at 6.74 Å and half at 7.95 Å", "energy_meV_per_magnetic_atom": 0.0}, {"order": "spins opposed in none of the Ti–Ti pairs at 6.74 Å and all at 7.95 Å", "energy_meV_per_magnetic_atom": 0.0}, {"order": "spins opposed in none of the Ti–Ti pairs at 6.74 Å and half at 7.95 Å", "energy_meV_per_magnetic_atom": 0.0}, {"order": "spins opposed in all of the Ti–Ti pairs at 6.74 Å and none at 7.95 Å", "energy_meV_per_magnetic_atom": 0.2}]}, "ground_state": {"method": "r²SCAN+U+rVV10", "program": "dft", "energy_above_hull_meV_per_atom": 32}, "notes_on_the_results": {"notes": ["By their coarse meshes of k-points, the list's energies can be several meV off.", "The lowest orders that were compared lie within 1 meV per magnetic atom of each other, so in this method the crystal would order only below about 10 K, if at all, unless other pairs of spins couple more strongly.", "The crystal's relaxation began in space group P-31c with 18 atoms in the primitive cell, and didn't keep that symmetry.", "The magnetic order is undecided, since the lowest states are too close to rank with confidence. One of them has opposed spins and no net moment, and the values are for another.", "This is the lowest state found from ten collinear starts. The list's distances and energies, per Ti, are from rougher runs with fewer k-points, on the structure relaxed from parallel spins. In the rougher runs, an opposed order at 0.0 meV per Ti has a gap in r²SCAN+U+rVV10 that is 0.10 eV wider than parallel spins'. The list leaves out further states, from 0.0 up.", "The electrons with a U may settle in several states, and this is the lowest that a search found in this cell. The orbitals with a U have less symmetry than the starting structure, and the atoms were free to follow. A run that starts from free atoms' orbitals, with high parallel spins, ends instead in a metal. That lies 50 meV per atom above the lowest state that a search of the orbitals finds, with both on a starting guess that a learned potential had relaxed and DFT hadn't."]}}